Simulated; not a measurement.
{"formula": "EuMgRuH6", "space_group": "F-43m", "property": "electric field gradients and quadrupole couplings", "method": {"name": "r²SCAN", "program": "dft", "known_error": "In our tests on 74 crystals, none a known magnet or with a U, 83 quadrupole couplings lay typically 10% from the measured ones, but small ones can be far off, and in four salts with nearly degenerate d orbitals Fe's Mössbauer splittings were mostly 1.6 to 3 times too large."}, "notes": ["The gradients are for atoms at rest. Vzz is the tensor's principal value of largest size. A coupling is the size of eQVzz/h, for the isotope's tabulated quadrupole moment Q (Stone, IAEA, INDC(NDS)-0833, 2021).", "Spin–orbit coupling is left out, which can move the gradients at and beside Eu. In our tests it moved some heavy elements' by next to nothing, and Bi's in Bi₂Se₃ by over half.", "The gradients are those of the magnetic state, whose order, uneven filling of the orbitals or slight distortion can give a site a gradient or an asymmetry that the structure's symmetry forbids. Where it makes a site's atoms differ, the largest is given. An NQR line leaves out the hyperfine field of that order, which would split it.", "Our tests had no ²H.", "The remaining notes are on the crystal's structure and ground state.", "r²SCAN can make the volume of a compound of divalent Eu 5% too small.", "r²SCAN puts europium's filled 4f states too high, so the real gap may be much wider than r²SCAN's.", "r²SCAN can choose the wrong magnetic order, or give one to a crystal that really has none."], "values": {"sites": {"Eu": {"Vzz_1e21_V_per_m2": 0.0}, "Mg": {"Vzz_1e21_V_per_m2": 0.0}, "Ru": {"Vzz_1e21_V_per_m2": 0.0}, "H": {"Vzz_1e21_V_per_m2": 0.85, "asymmetry": 0.31, "Vzz_axis": "along ⟨100⟩ (towards a neighbouring Ru)", "isotope": "2H", "quadrupole_coupling_size_MHz": 0.059, "highest_NQR_line_MHz": 0.049}}}, "structure": {"cell": {"a": 7.071}, "sites": [["Eu", "4a", 0, 0, 0], ["Mg", "4b", 0.5, 0.5, 0.5], ["Ru", "4c", 0.25, 0.25, 0.25], ["H", "24g", 0.0093, 0.25, 0.25]], "relaxed_in": "r²SCAN", "starting_structure": "a calculated one, made by putting other elements into a structure from the Materials Project or the Crystallography Open Database and relaxing it with the learned potential PET-OMat"}, "ground_state": {"method": "r²SCAN", "program": "dft", "energy_above_hull_meV_per_atom": 39, "magnetic_order": "ferromagnetic"}, "run_times": {"this_property": ["r²SCAN single point with electric field gradients (9 atoms, 8×8×8 k-mesh, spin-polarised): 25 s on 4 vCPUs (Intel Xeon)."]}}